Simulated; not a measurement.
{"formula": "La2Ir2Ga3", "space_group": "C2/m", "property": "electric field gradients and quadrupole couplings", "method": {"name": "r²SCAN", "program": "dft", "known_error": "These runs use's own PAW data, which differ from the ground state's."}, "notes": ["The gradients are for atoms at rest. Vzz is the tensor's principal value of largest size. A coupling is the size of eQVzz/h, for the isotope's tabulated quadrupole moment Q (Stone, IAEA, INDC(NDS)-0833, 2021). A site's number counts its element's sites in the structure's order.", "Spin–orbit coupling is left out, which can move the gradients at and beside Ir. In our tests it moved some heavy elements' by next to nothing, and Bi's in Bi₂Se₃ by over half."], "caution": "Some of these results are doubtful; see the notes after them.", "structure": {"cell": {"a": 10.711, "b": 4.149, "c": 7.318, "beta": 117.15}, "sites": [["La", "4i", 0.3581, 0, 0.2363], ["Ir", "4i", 0.3666, 0, 0.7973], ["Ga", "2a", 0, 0, 0], ["Ga", "4i", 0.1469, 0, 0.4372]], "relaxed_in": "r²SCAN", "starting_structure": "a calculated one from the Alexandria database"}, "values": {"sites": {"La": {"Vzz_1e21_V_per_m2": -18.1, "asymmetry": 0.56, "isotope": "139La", "quadrupole_coupling_size_MHz": 90.2, "highest_NQR_line_MHz": 18.7}, "Ir": {"Vzz_1e21_V_per_m2": 22.6, "asymmetry": 0.3, "Vzz_axis": "at 83° to its shortest bond (to Ga)", "isotope": "191Ir", "quadrupole_coupling_size_MHz": 446, "highest_NQR_line_MHz": 227}, "Ga1": {"Vzz_1e21_V_per_m2": 13.0, "asymmetry": 0.72, "isotope": "69Ga", "quadrupole_coupling_size_MHz": 53.7, "highest_NQR_line_MHz": 29.1}, "Ga2": {"Vzz_1e21_V_per_m2": 5.83, "asymmetry": 0.9, "isotope": "69Ga", "quadrupole_coupling_size_MHz": 24.1, "highest_NQR_line_MHz": 13.6}}}, "ground_state": {"method": "r²SCAN", "program": "dft", "energy_above_hull_meV_per_atom": 50, "magnetic_order": "none"}, "notes_on_the_results": {"notes": ["By Löwdin's projections in the DFT code, Ir's d orbitals hold 8.07 electrons, and dxy + dx²−y² − (dxz + dyz)/2 − dz² is −0.10, with z along the axis of Vzz. These counts move charge from anions to cations, so they compare only between sites with like neighbours, and to about 0.03 electron. A positive imbalance makes Vzz more positive, but uneven p orbitals, which aren't counted, often outweigh it.", "The gradient at Ir is less sure than the known error says.", "At La, Ga1 and Ga2, a coarser mesh of k-points may change the gradient by up to a quarter, or by 0.04 × 10²¹ V/m² where it is small.", "Where the asymmetry is near 1, Vzz's sign and axis say little."]}, "run_times": {"this_property": ["r²SCAN single point with electric field gradients (7 atoms, 2,800 k-points): 52 s on 16 vCPUs (Intel Xeon).", "r²SCAN single point with electric field gradients on a coarser k-mesh as a check (7 atoms, 1,323 k-points): 2.8 min on 4 vCPUs (Intel Xeon).", "r²SCAN single point (7 atoms, 672 k-points): 15 s on 16 vCPUs (AMD EPYC).", "Together these used 29 vCPU-minutes."]}}